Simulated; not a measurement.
{"formula": "NbSBr", "space_group": "F-43m", "property": "magnetic ground state among collinear orders", "method": {"name": "r²SCAN", "program": "dft", "known_error": "On insulators without a U in our tests, it told rightly whether a magnet has a net moment or is an antiferromagnet in 124 of 135, missed measured ordered moments by 0.4 μB on average, and gave an order to 9 of 22 that really have none. Its competing phases and elements may have used any of our builds. Put on one zero, their energies agreed within 0.13 meV per atom in nine of ten, but about one magnetic run in fifty ended in another state."}, "notes": ["The moments are spins alone, and a site's is that within a sphere whose radius is about 0.4 of its atom's shortest bond. That holds only a third to three quarters of a 4d or 5d ion's spin."], "caution": "Some of these results are doubtful; see the notes after them.", "values": {"magnetic_order": "ferromagnetic", "kind_of_order_is_decided_in_this_method": false, "net_moment_μB_per_formula_unit": 0.5, "magnetisation_T": 0.084, "site_moments_μB": {"Nb": [0.4, 0.02]}, "list_of_orders": [{"order": "spins opposed in all of the Nb–Nb pairs at 6.25 Å", "energy_meV_per_magnetic_atom": -0.1}, {"order": "parallel spins", "energy_meV_per_magnetic_atom": 0}]}, "structure": {"cell": {"a": 10.337}, "sites": [["Nb", "16e", 0.1005, 0.1005, 0.1005], ["S", "16e", 0.8711, 0.8711, 0.8711], ["Br", "16e", 0.3717, 0.3717, 0.3717]], "relaxed_in": "r²SCAN", "starting_structure": "a calculated one from the Materials Project"}, "ground_state": {"method": "r²SCAN", "program": "dft", "energy_above_hull_meV_per_atom": 14}, "notes_on_the_results": {"notes": ["By their coarse meshes of k-points, the list's energies can be several meV off.", "The lowest orders that were compared lie within 1 meV per magnetic atom of each other, so in this method the crystal would order only below about 10 K, if at all, unless other pairs of spins couple more strongly.", "The magnetic order is undecided, since the lowest states are too close to rank with confidence. One of them has opposed spins and no net moment, and the values are for another.", "No state is clearly lower than this one, of those found from 18 collinear starts. The list's distances and energies, per magnetic atom, are from rougher runs with fewer k-points, on one structure close to the final one. With the two compared states relaxed and with the full k-points, the best other state lies 0.1 meV per magnetic atom lower. That is so slight that parallel spins are shown by convention. In the rougher runs, an opposed order at −0.1 meV per magnetic atom has a gap in r²SCAN that is 0.05 eV wider than parallel spins'. The atoms that count as magnetic here are 3/4 of the Nb.", "A distortion to a lower symmetry strains the crystal by up to 2.2% and shifts atoms by up to 0.10 Å, which is averaged out in the structure that is given. Before that averaging, 3/4 of Nb has 3 S (2 at 2.40 and 1 at 2.42 Å) and 1/4 has 3 S at 2.43 Å.", "Without a U, the gap in r²SCAN of a compound with moments on an open d shell can be several times too narrow."]}}